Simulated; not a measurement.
{"formula": "VO(SO4)", "space_group": "Pnma", "property": "refractive index and optical absorption", "method": {"name": "r²SCAN+U by independent particles, moved to HSE06's gap, without excitons, local fields, phonons or spin–orbit coupling", "program": "dft", "known_error": "We have no test on magnets, and in our tests on 54 other crystals with direct gaps over 1.2 eV, it missed the refractive index measured below the gap by 3% on average."}, "notes": ["In a magnet one shift for all transitions is crude, and those within an ion's own shell, which colour many such crystals, are missing.", "The onsets share the error of HSE06's gap. In our tests on seven magnetic oxides of Ti or V, HSE06's gap was 0.9 to 2.2 eV wider than the measured one.", "Coordinates of k are in the reciprocal axes of the conventional cell.", "The remaining notes are on the crystal's structure and ground state.", "r²SCAN+U can choose the wrong magnetic order, or give one to a crystal that really has none.", "A U can give moments to a compound with one d electron that really has none, as it does the metal SrVO₃, and VO₂, whose ions really pair."], "caution": "Some of these results are doubtful; see the notes after them.", "values": {"refractive_index_at_long_wavelengths": 1.85, "electronic_permittivity": 3.42, "refractive_index_at_589_nm": 1.89, "refractive_index_at_589_nm_by_polarisation": {"along a": 2.08, "along b": 1.79, "along c": 1.78}, "birefringence_at_long_wavelengths": 0.275, "birefringence_at_589_nm": 0.302, "abbe_number": 32, "onset_of_direct_absorption_at_1_per_μm_eV": 4.92, "onset_above_band_gap_eV": 1.54, "onset_of_direct_absorption_at_10_per_μm_eV": 5.13, "direct_absorption_at_589_nm_per_μm": 0, "efficiency_of_an_ideal_solar_cell_0.5_μm_thick_by_direct_absorption_percent": 0.4}, "measured": ["Measured on VOSO4 (phase not stated): refractive index 1.778 (at 589 nm, middle principal value).", "Measured on VOSO4 (phase not stated): refractive index 1.845 (at 589 nm, greatest principal value).", "Measured on VOSO4 (phase not stated): refractive index 1.731 (at 589 nm, least principal value)."], "structure": {"cell": {"a": 7.249, "b": 6.299, "c": 7.215}, "sites": [["V", "4c", 0.1624, 0.25, 0.2328], ["S", "4c", 0.3751, 0.25, 0.6283], ["O", "4c", 0.0474, 0.25, 0.9814], ["O", "4c", 0.2113, 0.25, 0.5072], ["O", "4c", 0.3781, 0.25, 0.1785], ["O", "8d", 0.1271, 0.564, 0.2517]], "relaxed_in": "r²SCAN+U (U = 1 eV on V)", "starting_structure": "a measured one from the Crystallography Open Database"}, "ground_state": {"method": "r²SCAN+U", "program": "dft", "energy_above_hull_meV_per_atom": 0, "magnetic_order": "antiferromagnetic"}, "notes_on_the_results": {"notes": ["Every transition is moved up by 1.60 eV, which makes the least direct gap 3.45 eV, as in HSE06. The band gap in HSE06 is 3.38 eV, and without phonons nothing is absorbed between the two.", "The transition across r²SCAN+U's least direct gap, at the zone-boundary point k = (0, 0.5, 0.5), is forbidden or nearly so: its Kane energy 2|p|²/m is under 0.01 eV. The first transition at that point whose mean Kane energy is 1 eV or more lies 2.43 eV higher.", "Direct absorption that is under 1 per μm, but can still matter in a thick piece, begins at the least direct gap of 3.45 eV.", "Some polarisation reaches 1 per μm at 4.31 eV, but from 4.62 to 4.80 eV none does, and only at 5.03 eV do they all. By axis, it is first reached at 4.59 eV along a, 4.31 eV along b and 4.94 eV along c. In between, the strongest absorption falls back to 0.72 per μm, at 4.68 eV.", "Up to 10 eV, the mean ε₂, smoothed, has peaks of 4.5 at 7.0 eV and 2.8 at 9.3 eV.", "A weaker band lies below the main absorption, and the onset at 1 per μm may be either's."]}, "run_times": {"this_property": ["HSE06 single point with band energies (28 atoms, 36 k-points, bands at 2 k-points, spin-polarised): 1.7 min on 16 vCPUs (AMD EPYC).", "r²SCAN+U single point with independent-particle optics, 2 runs (28 atoms, 120 k-points, spin-polarised): 58 s (1 k-point for the optics, 59 empty bands) and 15 min (96 empty bands) on 16 vCPUs (AMD EPYC).", "Together these used 4.6 vCPU-hours."]}}